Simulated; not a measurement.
{"formula": "NiPS4", "space_group": "P-1", "property": "electric field gradients and quadrupole couplings", "method": {"name": "r²SCAN+rVV10", "program": "our DFT code", "known_error": "In our tests on 74 crystals, none a known magnet or with a U, 83 quadrupole couplings lay typically 10% from the measured ones, but small ones can be far off, and in four salts with nearly degenerate d orbitals Fe's Mössbauer splittings were mostly 1.6 to 3 times too large."}, "notes": ["The gradients are for atoms at rest. Vzz is the tensor's principal value of largest size. A coupling is the size of eQVzz/h, for the isotope's tabulated quadrupole moment Q (Stone, IAEA, INDC(NDS)-0833, 2021). A site's number counts its element's sites in the structure's order.", "The gradients are those of the magnetic state, whose order, uneven filling of the orbitals or slight distortion can give a site a gradient or an asymmetry that the structure's symmetry forbids. Where it makes a site's atoms differ, the largest is given. An NQR line leaves out the hyperfine field of that order, which would split it.", "The remaining notes are on the crystal's structure and ground state.", "r²SCAN's large moments can open a gap in a chalcogenide or pnictide of Fe, Co or Ni that is really a metal, as FeSe is, though a real gap may also be over twice as wide.", "r²SCAN+rVV10 can choose the wrong magnetic order, or give one to a crystal that really has none."], "caution": "Some of these results are doubtful; see the notes after them.", "values": {"sites": {"Ni1": {"Vzz_1e21_V_per_m2": 10.3, "asymmetry": 0.59, "isotope": "61Ni", "quadrupole_coupling_size_MHz": 40.4, "highest_NQR_line_MHz": 21.4}, "Ni2": {"Vzz_1e21_V_per_m2": 11.1, "asymmetry": 0.66, "isotope": "61Ni", "quadrupole_coupling_size_MHz": 43.4, "highest_NQR_line_MHz": 23.2}, "P": {"Vzz_1e21_V_per_m2": -1.31, "asymmetry": 0.4}, "S1": {"Vzz_1e21_V_per_m2": 12.1, "asymmetry": 0.49, "Vzz_axis": "at 15° to its shortest bond (to P)", "isotope": "33S", "quadrupole_coupling_size_MHz": 20.3, "highest_NQR_line_MHz": 10.5}, "S2": {"Vzz_1e21_V_per_m2": -14.3, "asymmetry": 0.94, "Vzz_axis": "at 90° to its shortest bond (to P)", "isotope": "33S", "quadrupole_coupling_size_MHz": 24.0, "highest_NQR_line_MHz": 13.7}, "S3": {"Vzz_1e21_V_per_m2": 14.1, "asymmetry": 0.98, "isotope": "33S", "quadrupole_coupling_size_MHz": 23.7, "highest_NQR_line_MHz": 13.6}, "S4": {"Vzz_1e21_V_per_m2": 12.5, "asymmetry": 0.58, "Vzz_axis": "at 16° to its shortest bond (to P)", "isotope": "33S", "quadrupole_coupling_size_MHz": 21.0, "highest_NQR_line_MHz": 11.1}}}, "structure": {"cell": {"a": 5.704, "b": 6.808, "c": 7.842, "alpha": 77.55, "beta": 84.3, "gamma": 77.12}, "sites": [["Ni", "1a", 0, 0, 0], ["Ni", "1h", 0.5, 0.5, 0.5], ["P", "2i", 0.2427, 0.7603, 0.7414], ["S", "2i", 0.0698, 0.2481, 0.1064], ["S", "2i", 0.2142, 0.782, 0.482], ["S", "2i", 0.3251, 1.0005, 0.8202], ["S", "2i", 0.4974, 0.4905, 0.7782]], "relaxed_in": "r²SCAN+rVV10", "starting_structure": "a calculated one from the Alexandria database"}, "ground_state": {"method": "r²SCAN+rVV10", "program": "our DFT code", "energy_above_hull_meV_per_atom": 115, "magnetic_order": "antiferromagnetic"}, "notes_on_the_results": {"notes": ["By Löwdin's projections, S2's p orbital along the axis of Vzz holds 1.78 electrons, and the two across it 1.37 each on average; S3's p orbital along the axis of Vzz holds 1.20 electrons, and the two across it 1.64 each on average; S4's p orbital along the axis of Vzz holds 1.22 electrons, and the two across it 1.63 each on average. These counts move charge from anions to cations, so they compare only between sites with like neighbours, and to about 0.03 electron. In our tests such counts followed large changes of a gradient, but not always those of about 10%.", "The gradient at Ni1 and Ni2 is less sure than the known error says. In our repeats of gradients over 0.3 × 10²¹ V/m² that passed our other checks, our DFT code's and VASP's sizes differed by over a quarter at 17 of 48 sites of Ni and 12 of 44 of Ir, against 4% of all others.", "Where the asymmetry is near 1, Vzz's sign and axis say little."]}, "run_times": {"this_property": ["Our DFT code, r²SCAN+rVV10 single point with electric field gradients (24 atoms, 192 k-points, spin-polarised): 2.3 min on 16 vCPUs (AMD EPYC).", "Our DFT code, r²SCAN+rVV10 single point (24 atoms, 192 k-points, spin-polarised): 2.5 min on 16 vCPUs (AMD EPYC).", "Together these used 76 vCPU-minutes."]}}